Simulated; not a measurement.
{"formula": "ScVC2", "space_group": "P6_3/mmc", "property": "electric field gradients and quadrupole couplings", "method": {"name": "r²SCAN", "program": "dft", "known_error": "In our tests on 74 crystals, 83 quadrupole couplings of various elements lay typically 10% from the measured ones, and within 25% four times in five, though small ones can be far off."}, "notes": ["The gradients are for atoms at rest. Vzz is the tensor's principal value of largest size. A coupling is the size of eQVzz/h, for the isotope's tabulated quadrupole moment Q (Stone, IAEA, INDC(NDS)-0833, 2021)."], "caution": "Some of these results are doubtful; see the notes after them.", "values": {"sites": {"Sc": {"Vzz_1e21_V_per_m2": -0.34, "asymmetry": 0.0, "isotope": "45Sc", "quadrupole_coupling_size_MHz": 1.81, "highest_NQR_line_MHz": 0.388}, "V": {"Vzz_1e21_V_per_m2": -4.89, "asymmetry": 0.0, "Vzz_axis": "along c", "isotope": "51V", "quadrupole_coupling_size_MHz": 6.14, "highest_NQR_line_MHz": 1.32}, "C": {"Vzz_1e21_V_per_m2": 2.0, "asymmetry": 0.0}}}, "structure": {"cell": {"a": 3.277, "c": 9.119}, "sites": [["Sc", "2a", 0, 0, 0], ["V", "2c", "1/3", "2/3", 0.25], ["C", "4f", "1/3", "2/3", 0.6626]], "relaxed_in": "r²SCAN", "starting_structure": "a calculated one from the Alexandria database"}, "ground_state": {"method": "r²SCAN", "program": "dft", "energy_above_hull_meV_per_atom": 0, "magnetic_order": "none"}, "notes_on_the_results": {"notes": ["By Löwdin's projections, V's d orbitals hold 3.85 electrons, and dxy + dx²−y² − (dxz + dyz)/2 − dz² is −0.29, with z along the axis of Vzz. These counts move charge from anions to cations, so they compare only between sites with like neighbours, and to about 0.03 electron. A positive imbalance makes Vzz more positive, but uneven p orbitals, which aren't counted, often outweigh it.", "At Sc and C, a coarser mesh of k-points may change the gradient by up to a quarter, or by 0.04 × 10²¹ V/m² where it is small."]}, "run_times": {"this_property": ["r²SCAN single point with electric field gradients (8 atoms, 5,625 k-points): 11 s on 16 vCPUs (AMD EPYC).", "r²SCAN single point with electric field gradients (8 atoms, 2,527 k-points): 12 s on 4 vCPUs (AMD EPYC).", "r²SCAN single point (8 atoms, 1,350 k-points): 12 s on 4 vCPUs (AMD EPYC).", "Together these used 4.5 vCPU-minutes."]}}